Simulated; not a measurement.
{"formula": "Rh5IrB4", "space_group": "C2/m", "property": "electric field gradients and quadrupole couplings", "method": {"name": "r²SCAN", "program": "dft", "known_error": "These runs use's own PAW data, which differ from the ground state's."}, "notes": ["The gradients are for atoms at rest. Vzz is the tensor's principal value of largest size. A coupling is the size of eQVzz/h, for the isotope's tabulated quadrupole moment Q (Stone, IAEA, INDC(NDS)-0833, 2021). A site's number counts its element's sites in the structure's order.", "Spin–orbit coupling is left out, which can move the gradients at and beside Ir. In our tests it moved some heavy elements' by next to nothing, and Bi's in Bi₂Se₃ by over half."], "caution": "Some of these results are doubtful; see the notes after them.", "values": {"sites": {"Rh1": {"Vzz_1e21_V_per_m2": 3.21, "asymmetry": 0.43}, "Rh2": {"Vzz_1e21_V_per_m2": -2.42, "asymmetry": 0.71}, "Rh3": {"Vzz_1e21_V_per_m2": 2.81, "asymmetry": 0.57}, "Ir": {"Vzz_1e21_V_per_m2": 9.55, "asymmetry": 0.96, "Vzz_axis": "along b", "isotope": "191Ir", "quadrupole_coupling_size_MHz": 188, "highest_NQR_line_MHz": 108}, "B1": {"Vzz_1e21_V_per_m2": 0.75, "asymmetry": 0.16, "isotope": "11B", "quadrupole_coupling_size_MHz": 0.737, "highest_NQR_line_MHz": 0.37}, "B2": {"Vzz_1e21_V_per_m2": 0.66, "asymmetry": 0.49, "isotope": "11B", "quadrupole_coupling_size_MHz": 0.649, "highest_NQR_line_MHz": 0.337}}}, "structure": {"cell": {"a": 13.981, "b": 2.918, "c": 5.596, "beta": 100.71}, "sites": [["Rh", "2a", 0, 0, 0], ["Rh", "4i", 0.3244, 0, 0.4204], ["Rh", "4i", 0.3252, 0, 0.921], ["Ir", "2c", 0, 0, 0.5], ["B", "4i", 0.1352, 0, 0.3113], ["B", "4i", 0.4343, 0, 0.2187]], "relaxed_in": "r²SCAN", "starting_structure": "a calculated one from the Alexandria database"}, "ground_state": {"method": "r²SCAN", "program": "dft", "energy_above_hull_meV_per_atom": 39, "magnetic_order": "none"}, "notes_on_the_results": {"notes": ["By Löwdin's projections in the DFT code, Ir's d orbitals hold 7.77 electrons, and dxy + dx²−y² − (dxz + dyz)/2 − dz² is −0.02, with z along the axis of Vzz. These counts move charge from anions to cations, so they compare only between sites with like neighbours, and to about 0.03 electron. A positive imbalance makes Vzz more positive, but uneven p orbitals, which aren't counted, often outweigh it.", "The gradient at Ir is less sure than the known error says.", "At Rh1, Rh2, Rh3, B1 and B2, a coarser mesh of k-points may change the gradient by up to a quarter, or by 0.04 × 10²¹ V/m² where it is small.", "Where the asymmetry is near 1, Vzz's sign and axis say little.", "The remaining notes are on the crystal's structure and ground state.", "The crystal's relaxation moved far from the starting structure."]}, "run_times": {"this_property": ["r²SCAN single point with electric field gradients (10 atoms, 3,600 k-points): 65 s on 16 vCPUs (Intel Xeon).", "r²SCAN single point with electric field gradients on a coarser k-mesh as a check (10 atoms, 1,920 k-points): 56 s on 4 vCPUs (Intel Xeon).", "r²SCAN single point (10 atoms, 864 k-points): 18 s on 16 vCPUs (AMD EPYC).", "Together these used 26 vCPU-minutes."]}}